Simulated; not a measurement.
{"property": "formation energy and charge levels of a defect in a 2D semiconductor or insulator", "host": "monolayer GaS (GaSe type)", "formula": "GaS", "defect": "vanadium (V) on a site of Ga", "symbol": "V_Ga", "series": ["Atoms on a site of Ga, in monolayer GaS, with what is put in changing", "Monolayers with V on the site of a cation, with the host changing"], "method": "Plane-wave PAW DFT in our DFT code, on a free-standing monolayer that repeats only in its plane, with no symmetry and no vibrations. r²SCAN+rVV10 made 86 rough relaxations in a cell of 48 sites at one k-point, from different sites, remade bonds, random moves and net spins, and from the lowest neutral shapes among 120 relaxations in a learned potential. The search had no starts from the learned potential PET-MAD. In 3,051 other cases its starts gave a neutral form over 0.1 eV (4% of a typical gap) below the other first starts' in 1.0%, and such a form of another defect in 2.4%. That test covered only neutral states. r²SCAN+rVV10 relaxed the lowest few at each charge in the main cell of 144 sites at Γ, and HSE06, which has no dispersion here, relaxed the lowest few of those, and each charge's shape at the next. r²SCAN+rVV10 also tried HSE06's lowest. rev-vdW-DF2 relaxed only r²SCAN+rVV10's lowest, or failing that HSE06's. Each of these three functionals has its own lattice, which is held. Forces were brought under 0.025 eV/Å. The charges from −2 to +2 were tried. The screened hybrid is a single point on HSE06's structure. It is r²SCAN with a share of exact exchange that follows the sheet's calculated screening, from 15% at short range to 100% at long range. Spin–orbit coupling is only in the values that name it, which are single points with any moment along the normal. Each listed charge's lowest state in the main cell was tested by our DFT code's search for lower electronic states. A charged cell is corrected to a lone defect by our own form of the dielectric-slab correction (after Komsa and others, Phys. Rev. X 4, 031044), with r²SCAN+rVV10's static polarisabilities and the far atoms' potentials.", "lab_check_and_known_error": "This kind missed its lab check for levels, sites and ionisation energies, and passed it for the type of doping. The levels were measured by tunnelling in Mo and W dichalcogenides on substrates, while these sheets are free, and are themselves uncertain by 0.1 to 0.35 eV. With spin–orbit shifts added, HSE06's one-electron levels missed 21 measured depths by 0.30 eV on average (14% of the gap, against a mark of 10%), mostly by being shallower, and ordered 87% of clearly different pairs rightly. Its charge transition levels missed 12 by 0.29 eV (15%), the screened hybrid's by 0.27 (14%), and both ordered only 55% rightly. HSE06 had the measured type of doping in 24 of 26 cases, and the site, shape or spin in 10 of 14, some of them measured on thicker crystals, and two hosts' ionisation energies missed by 3% on average. Before doubtful measurements were set aside those were 25 of 29, 10 of 15 and, for three hosts, 6%. No formation energy was checked against a measurement. In r²SCAN+rVV10, and mostly in Mo and W dichalcogenides, a cell about twice as large moved formation energies and levels by 0.02 eV on average (under 1% of the mean energy or gap), though a shallow carrier's can move by 0.2. In that functional VASP repeated 49 formation energies to 0.02 eV on average (0.7% of their mean size), and 99 levels to under 0.01 eV (0.3% of the gap). In 59 cases from across this kind, a search with three times the starts found an HSE06 state that was over 0.1 eV lower (4% of a typical gap) at 10 of 195 charges, by up to 0.85 eV, though at none in a Mo or W dichalcogenide.", "definitions": "A defect counts as named while its guests stay near their sites and no other atom leaves its own by most of a bond. Other defects of the same atoms, such as swaps, weren't searched in full. Charge transition levels are thermodynamic, between the lowest shapes and spins found at each charge, and include the weakly screened energy of charging a sheet in vacuum. Of the band gaps, only the screened hybrid's and G₀W₀'s have that energy too, so a level just beyond another method's edge (a negative depth) can be inside a free sheet's gap. The screened hybrid's depths can be a few tenths of an eV too large, as its gap is mostly wider than G₀W₀'s and lacks spin–orbit coupling. A substrate or a dielectric would narrow the gap, and make donors and acceptors shallower. A carrier spreads over the cell if its mean weight on the outer half of the atoms is over 60% of that on all. A charge that is only such a carrier isn't counted, and a method that doesn't hold a charge has no value for its levels. A defect that is positive at mid-gap acts as a donor, and one that is negative as an acceptor, while a neutral one may still be a deep trap. There two charges are given where a level lies within 0.1 eV, and a neutral defect's spread carrier counts as given up. The screening length is 2π times the in-plane polarisability. One-electron levels are Kohn–Sham eigenvalues above that method's valence band, aligned by the far atoms with no charge correction. They're among the ten bands on either side of the last filled one, less those that spread over the cell. Without spin or spin–orbit coupling each holds two electrons. HSE06's solid reservoirs have r²SCAN+rVV10's cells, which are scaled to its own minimum unless they hold layers, chains or molecules. In a limit that is rich in one of the host's elements, the monolayer sets the other's, and no further compound is considered. A method in which the monolayer is unstable against its elements has no such limits. Heights count from the bent sheet, and nearest atoms are in Å from the defect's middle, with z along the normal. Moments are Hirshfeld's. A small v is a vacancy.", "notes": ["HSE06 suits metals poorly, so its formation energies that rest on metallic vanadium are less sure, though the levels don't rest on that. In HSE06, r²SCAN+rVV10 and rev-vdW-DF2 that metal has a cohesion of about 3.5, 4.9 and 5.6 eV an atom.", "V_Ga(+1) is counted, in r²SCAN+rVV10 and the runs that start from it, with a net spin of 1 μB.", "In HSE06 the level to the charge -2 lies well inside the conduction band, and isn't listed.", "In HSE06 the charge +1 is stable over less than 0.15 eV, which is within the method's error."], "host_values": {"lattice_constants_Å": {"HSE06": [3.598], "r²SCAN+rVV10": [3.577], "rev-vdW-DF2": [3.61]}, "bonds_in_HSE06_Å": {"Ga–S": [2.33], "Ga–Ga": [2.46]}, "band_gap_eV": {"HSE06": 3.24, "screened hybrid": 4.29, "r²SCAN+rVV10": 2.81, "rev-vdW-DF2": 2.43, "r²SCAN+rVV10 with spin–orbit coupling": 2.8, "G₀W₀ from r²SCAN, on HSE06's structure": 4.25}, "valence_band_from_the_vacuum_eV": {"HSE06": -6.78, "screened hybrid": -7.34, "r²SCAN+rVV10": -6.49, "rev-vdW-DF2": -6.45, "r²SCAN+rVV10 with spin–orbit coupling": -6.49}, "static_screening_length_in_r²SCAN+rVV10_Å": 32.8, "carriers_trapped_by_the_perfect_sheet": {"about": "In the same cells and methods, the sheet with no defect was searched for a pair of holes or of electrons that traps itself, from joined atoms and broken bonds, and in HSE06 for a single carrier, from a few distortions. A positive depth means that they are lower trapped than in the band, and a negative one that the state is metastable. No barrier to trapping was calculated, and none of this was checked against a measurement.", "states": [{"carriers": "two electrons", "structure_in_HSE06": "Of the host's atoms, these have drawn together: Ga–Ga from 4.36 to 2.71 Å. Of the host's atoms, these have drawn apart: Ga–S from 2.33 to 3.26 Å and Ga–S from 2.33 to 3.27 Å.", "transition": "(0/-2)", "below_the_conduction_band_eV": {"HSE06": -0.64, "screened hybrid": -0.13, "r²SCAN+rVV10": -0.77}}, {"carriers": "a hole", "structure_in_HSE06": "No bond is made or broken. The largest moment is 0.12 μB, on Ga.", "transition": "(+1/0)", "above_the_valence_band_eV": {"HSE06": -0.27, "screened hybrid": 0.25}}, {"carriers": "two holes", "structure_in_HSE06": "Of the host's atoms, these have drawn apart: Ga–Ga from 2.46 to 4.32 Å.", "transition": "(+2/0)", "above_the_valence_band_eV": {"HSE06": -0.43, "screened hybrid": 0.01, "r²SCAN+rVV10": -0.83}}]}, "formation_energy_eV_per_formula_unit": {"HSE06": -1.55, "r²SCAN+rVV10": -1.46, "rev-vdW-DF2": -1.28}}, "formation_energy_when_neutral_eV": {"from non-magnetic bcc V and solid Ga (Cmce)": {"HSE06": 0.09, "r²SCAN+rVV10": 0.76, "rev-vdW-DF2": 1.17}, "on the two limits": "They are lower bounds, since a guest's own compounds with the host's elements may form first, which can raise them by several eV.", "Ga-rich, with V from non-magnetic bcc V": {"HSE06": 0.09, "r²SCAN+rVV10": 0.76, "rev-vdW-DF2": 1.17}, "S-rich, with V from non-magnetic bcc V": {"HSE06": -1.46, "r²SCAN+rVV10": -0.71, "rev-vdW-DF2": -0.11}}, "charge_with_the_Fermi_level_at_mid_gap": {"HSE06": "0", "screened hybrid": "0", "r²SCAN+rVV10": "0", "rev-vdW-DF2": "0"}, "charges_stable_within_the_gap": {"HSE06": [1, 0, -1], "screened hybrid": [1, 0, -1]}, "charge_transition_levels": [{"transition": "(+2/+1)", "from_the_vacuum_eV": {"HSE06": -7.3, "screened hybrid": -7.49, "r²SCAN+rVV10": -7.5, "rev-vdW-DF2": -7.72, "r²SCAN+rVV10 with spin–orbit coupling": -7.5}, "above_the_valence_band_eV": {"HSE06": -0.52, "screened hybrid": -0.16, "r²SCAN+rVV10": -1.0, "rev-vdW-DF2": -1.27, "r²SCAN+rVV10 with spin–orbit coupling": -1.0}, "below_the_conduction_band_eV": {"HSE06": 3.76, "screened hybrid": 4.45, "r²SCAN+rVV10": 3.81, "rev-vdW-DF2": 3.7, "r²SCAN+rVV10 with spin–orbit coupling": 3.81}, "notes_on_the_results": {"caution": ["In HSE06 and the screened hybrid the perfect sheet's own level for trapped holes is deeper than this one or within 0.2 eV of it, so in this step the defect holds them little better, if at all. At the charge +1, r²SCAN+rVV10 has another shape or spin than HSE06, and rev-vdW-DF2 starts from that."]}}, {"transition": "(+1/0)", "caution": "Some of these results are doubtful; see the notes after them.", "from_the_vacuum_eV": {"HSE06": -6.64, "screened hybrid": -6.7, "r²SCAN+rVV10": -6.56, "rev-vdW-DF2": -6.29, "r²SCAN+rVV10 with spin–orbit coupling": -6.56}, "above_the_valence_band_eV": {"HSE06": 0.13, "screened hybrid": 0.64, "r²SCAN+rVV10": -0.06, "rev-vdW-DF2": 0.16, "r²SCAN+rVV10 with spin–orbit coupling": -0.06}, "below_the_conduction_band_eV": {"HSE06": 3.11, "screened hybrid": 3.65, "r²SCAN+rVV10": 2.87, "rev-vdW-DF2": 2.27, "r²SCAN+rVV10 with spin–orbit coupling": 2.87}, "notes_on_the_results": {"caution": ["At the charge +1, r²SCAN+rVV10 has another shape or spin than HSE06, and rev-vdW-DF2 starts from that."]}}, {"transition": "(0/-1)", "from_the_vacuum_eV": {"HSE06": -4.51, "screened hybrid": -4.59, "r²SCAN+rVV10": -4.39, "rev-vdW-DF2": -4.43, "r²SCAN+rVV10 with spin–orbit coupling": -4.39}, "above_the_valence_band_eV": {"HSE06": 2.26, "screened hybrid": 2.75, "r²SCAN+rVV10": 2.1, "rev-vdW-DF2": 2.02, "r²SCAN+rVV10 with spin–orbit coupling": 2.1}, "below_the_conduction_band_eV": {"HSE06": 0.98, "screened hybrid": 1.55, "r²SCAN+rVV10": 0.7, "rev-vdW-DF2": 0.41, "r²SCAN+rVV10 with spin–orbit coupling": 0.7}}], "agreement_of_the_methods": "HSE06, r²SCAN+rVV10 and rev-vdW-DF2 agree on the sign of the formation energy from the elements, and span 1.08 eV, or 92% of the largest. HSE06, screened hybrid, r²SCAN+rVV10 and rev-vdW-DF2 agree on its charge at mid-gap. From the vacuum, the 4 functionals' (+2/+1) levels span 0.42 eV, or 13% of HSE06's gap. From the vacuum, the 4 functionals' (+1/0) levels span 0.41 eV, or 13% of HSE06's gap. From the vacuum, the 4 functionals' (0/-1) levels span 0.20 eV, or 6% of HSE06's gap.", "states": [{"charge": 2, "method": "HSE06", "net_spin_μB": 2, "structure": "One Ga lies 0.87 Å outwards and 0.29 Å sideways from a site of Ga, with 3 S at 2.19 (×2) and 2.22 Å. One S lies 1.32 Å inwards and 0.53 Å sideways from a site of S, with 3 Ga at 2.22 and 2.65 (×2) Å and 1 V at 2.47 Å. One V lies 0.34 Å sideways from a site of Ga, with 4 S at 2.29 (×3) and 2.47 Å. The sheet bends by 0.2 Å across the cell.", "largest_moments_μB": ["V 1.88"], "Bader_charges_e": ["Ga +1.30", "S -1.06", "V +1.54"], "one_electron_levels_in_the_gap_eV": {"HSE06": ["1.54: up, empty, 56% on V, 26% on S, 18% on Ga", "1.92 (×2): up, empty, 56% on V, 29% on S, 16% on Ga", "2.70: up, empty, 55% on Ga, 42% on S", "2.88: up, empty, 57% on Ga, 37% on S, 5% on V", "3.07: up, empty, 61% on Ga, 36% on S", "3.22: up, empty, 55% on Ga, 37% on S, 8% on V", "2.03: down, empty, 40% on Ga, 32% on V, 28% on S", "2.46: down, empty, 45% on V, 28% on Ga, 28% on S", "2.56 (×2): down, empty, 38% on Ga, 31% on S, 31% on V", "2.79: down, empty, 45% on V, 28% on Ga, 27% on S", "2.91: down, empty, 40% on S, 32% on V, 28% on Ga", "3.07: down, empty, 52% on Ga, 38% on S, 10% on V", "3.14: down, empty, 54% on Ga, 36% on S, 10% on V"], "r²SCAN+rVV10 with spin–orbit coupling": ["0.84: empty", "1.27 (×2): empty", "1.39: empty", "1.76: empty", "1.90: empty", "1.99: empty", "2.10: empty", "2.21: empty", "2.28: empty", "2.42: empty", "2.58: empty", "2.62: empty", "2.66: empty", "2.73: empty"]}, "charge_correction_eV": 3.16, "nearest_atoms": ["Ga 0.00 -1.21 -2.14", "S 0.00 0.63 -0.90", "V 0.00 -0.57 1.26", "S 1.72 -1.89 2.02", "S -1.72 -1.89 2.02", "S -1.97 -2.08 -2.52", "S 1.97 -2.08 -2.52", "S 0.00 1.33 2.52", "Ga -2.05 2.30 -0.87", "Ga 2.05 2.30 -0.87", "S -1.75 4.19 -2.15", "Ga 1.91 2.35 1.57", "S 1.75 4.19 -2.15", "Ga -1.91 2.35 1.57", "S 3.55 1.21 -2.24", "S -3.55 1.21 -2.24", "Ga 1.82 -4.19 -1.37", "Ga -1.82 -4.19 -1.37"], "next_states_found": [{"higher_by_eV": {"HSE06": 0.72}, "net_spin_μB": 0, "structure": "One V lies 0.43 Å outwards from a site of Ga, with 3 S at 2.12 Å and 1 Ga at 2.64 Å."}]}, {"charge": 1, "method": "HSE06", "net_spin_μB": 3, "structure": "One V lies 0.16 Å outwards from a site of Ga, with 3 S at 2.30 Å and 1 Ga at 2.96 Å.", "largest_moments_μB": ["V 2.43", "Ga 0.22", "S 0.07", "S 0.07", "S 0.07"], "Bader_charges_e": ["V +1.31"], "one_electron_levels_in_the_gap_eV": {"HSE06": ["2.12: up, empty, 44% on V, 33% on S, 23% on Ga", "2.16 (×2): up, empty, 57% on V, 26% on S, 18% on Ga", "1.44: down, empty, 38% on Ga, 37% on S, 25% on V", "2.89 (×2): down, empty, 35% on Ga, 34% on V, 31% on S", "3.22 (×2): down, empty, 51% on Ga, 30% on S, 20% on V"], "r²SCAN+rVV10 with spin–orbit coupling": ["0.53: empty", "1.18: empty", "1.30: empty", "1.36: empty", "1.69 (×2): empty", "1.97: empty", "2.08: empty", "2.31: empty"]}, "charge_correction_eV": 0.79, "nearest_atoms": ["V 0.00 0.00 1.37", "S 1.84 -1.06 2.25", "S 0.00 2.13 2.25", "S -1.84 -1.06 2.25", "Ga 0.00 0.00 -1.59"], "next_states_found": [{"higher_by_eV": {"HSE06": 0.2}, "net_spin_μB": 1, "structure": "One V lies 0.35 Å outwards from a site of Ga, with 3 S at 2.18 and 2.23 (×2) Å and 1 Ga at 2.64 Å."}, {"higher_by_eV": {"HSE06": 0.26}, "net_spin_μB": 3, "structure": "One S lies 1.09 Å inwards and 0.29 Å sideways from a site of S, with 3 Ga at 2.20 and 2.50 (×2) Å and 1 V at 2.71 Å. One V lies 0.13 Å inwards and 0.24 Å sideways from a site of Ga, with 4 S at 2.38, 2.40 (×2) and 2.71 Å and 1 Ga at 3.20 Å. Those two sites are 4.09 Å apart. The sheet bends by 0.2 Å across the cell."}]}, {"charge": 0, "method": "HSE06", "net_spin_μB": 2, "structure": "One V lies 0.31 Å outwards from a site of Ga, with 3 S at 2.31 Å and 1 Ga at 2.63 Å.", "largest_moments_μB": ["V 1.98"], "Bader_charges_e": ["V +1.38"], "one_electron_levels_in_the_gap_eV": {"HSE06": ["2.52 (×2): up, empty, 52% on V, 26% on S, 22% on Ga", "2.77: up, empty, 47% on V, 30% on S, 23% on Ga", "3.00 (×2): down, empty, 39% on Ga, 31% on S, 30% on V"], "r²SCAN+rVV10 with spin–orbit coupling": ["0.24 (×2): filled", "1.85 (×2): empty", "2.26: empty", "2.39 (×2): empty", "2.76 (×2): empty"]}, "nearest_atoms": ["V 0.00 0.00 1.57", "Ga 0.00 0.00 -1.06", "S 1.88 -1.09 2.36", "S 0.00 2.17 2.36", "S -1.88 -1.08 2.36"]}, {"charge": -1, "method": "HSE06", "net_spin_μB": 3, "structure": "One V lies 0.40 Å outwards and 0.13 Å sideways from a site of Ga, with 3 S at 2.40 Å and 1 Ga at 2.62 Å.", "largest_moments_μB": ["V 2.62", "S 0.05", "S 0.05"], "Bader_charges_e": ["V +1.21"], "one_electron_levels_in_the_gap_eV": {"HSE06": ["0.06: up, filled, 54% on S, 33% on Ga, 13% on V", "0.09 (×2): up, filled, 58% on S, 34% on Ga, 8% on V", "0.37: up, filled, 56% on V, 29% on S, 15% on Ga", "0.43: up, filled, 64% on V, 24% on S, 13% on Ga", "1.22: up, filled, 61% on V, 27% on S, 12% on Ga", "3.18: up, empty, 47% on Ga, 34% on S, 19% on V", "0.02: down, filled, 63% on S, 37% on Ga", "0.10 (×2): down, filled, 64% on S, 36% on Ga", "0.40: down, filled, 46% on S, 38% on Ga, 16% on V"], "r²SCAN+rVV10 with spin–orbit coupling": ["0.05: filled", "0.09 (×4): filled", "0.36: filled", "0.97: filled", "1.03: filled", "1.64: filled", "2.57: empty"]}, "charge_correction_eV": 0.78, "nearest_atoms": ["V 0.00 0.00 1.71", "Ga 0.00 -0.13 -0.91", "S 0.00 2.24 2.53", "S 1.90 -1.28 2.43", "S -1.91 -1.27 2.42", "Ga 1.77 3.01 1.27", "Ga -1.78 3.01 1.27", "Ga 3.57 -0.17 1.29", "Ga -3.58 -0.17 1.29", "Ga -1.81 -3.25 1.27", "Ga 1.80 -3.25 1.27"]}], "lowest_neutral_shapes_of_the_search": [{"method": "r²SCAN+rVV10, roughly, in the small cell", "above_the_lowest_eV": 0.0, "net_spin_μB": 2, "structure": "One V lies 0.29 Å outwards from a site of Ga, with 3 S at 2.30 Å and 1 Ga at 2.60 Å."}, {"method": "r²SCAN+rVV10, roughly, in the small cell", "above_the_lowest_eV": 0.85, "net_spin_μB": 2, "structure": "One S lies 1.04 Å inwards and 0.32 Å sideways from a site of S, with 3 Ga at 2.37 (×2) and 2.42 Å and 1 V at 2.68 Å. One V lies 0.11 Å inwards and 0.37 Å sideways from a site of Ga, with 4 S at 2.35 (×3) and 2.68 Å and 1 Ga at 2.51 Å. Those two sites are 4.07 Å apart."}, {"method": "r²SCAN+rVV10, roughly, in the small cell", "above_the_lowest_eV": 1.86, "net_spin_μB": 2, "structure": "One Ga lies 1.22 Å inwards and 0.96 Å sideways from a site of Ga, with 2 S at 2.33 Å and 1 V at 2.38 Å. From it, that site's other neighbours are 2 S at 3.21 Å. One V lies in the sheet's middle plane, in a hollow, with 5 Ga at 2.38 and 2.82 (×4) Å and 4 S at 2.53 Å. A site of Ga is empty, and around it S–S is 3.22, 3.56 and 3.58 Å, against 3.58 Å in the perfect sheet. Those two sites are 2.44 Å apart, one above the other."}], "run_times": ["r²SCAN+rVV10 single point in our DFT code (48 atoms): 14 s on 4 vCPUs (AMD EPYC).", "r²SCAN+rVV10 rough relaxations of the search, up to eight in turn, in our DFT code, 19 runs (48 atoms): 76 to 2,658 s each on 4 vCPUs (AMD EPYC 9755).", "relaxations with a learned potential, and not DFT (48 atoms): 5 s on one shared H100.", "r²SCAN+rVV10 single point in our DFT code, 7 runs (144 atoms): 38 to 312 s each on 16 vCPUs (AMD EPYC, AMD EPYC 9755).", "r²SCAN+rVV10 relaxation in our DFT code, 10 runs (144 atoms): 200 to 863 s each on 16 vCPUs (AMD EPYC 9755).", "HSE06 single point in our DFT code (144 atoms): 14 s on one H200.", "HSE06 relaxation in our DFT code, 19 runs (144 atoms): 16 to 44 s each on one H100.", "HSE06 search for a lower electronic state in our DFT code, 5 runs (144 atoms): 45 to 79 s each on one H100.", "r²SCAN+rVV10 search for a lower electronic state in our DFT code, 6 runs (144 atoms): 550 to 847 s each on 16 vCPUs (AMD EPYC 9755).", "screened hybrid single point in our DFT code (144 atoms): 35 s on one H200.", "screened hybrid single point with a search for a lower electronic state in our DFT code, 5 runs (144 atoms): 117 to 193 s each on one H100.", "rev-vdW-DF2 single point in our DFT code (144 atoms): 43 s on 16 vCPUs (AMD EPYC).", "rev-vdW-DF2 relaxation with a search for a lower electronic state in our DFT code, 5 runs (144 atoms): 378 to 749 s each on 16 vCPUs (AMD EPYC 9755).", "r²SCAN+rVV10 spin–orbit single point in our DFT code (144 atoms): 12 s on one H200.", "r²SCAN+rVV10 spin–orbit single point with a search for a lower electronic state in our DFT code, 5 runs (144 atoms): 35 to 48 s each on one H100."]}